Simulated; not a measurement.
{"formula": "CsFeVF6", "space_group": "Imma", "property": "magnetic ground state among collinear orders", "method": {"name": "r²SCAN+U (U = 2.5 eV on Fe and 1 eV on V)", "program": "dft", "known_error": "On oxides and halides with a U in our tests, it told rightly whether a magnet has a net moment or is an antiferromagnet in 158 of 184, missed measured ordered moments by 0.3 μB on average, and gave an order to 10 of 11 that really have none. Its competing phases and elements may have used any of our builds. Put on one zero, their energies agreed within 0.13 meV per atom in nine of ten, but about one magnetic run in fifty ended in another state."}, "notes": ["The moments are spins alone, and a site's is that within a sphere whose radius is about 0.4 of its atom's shortest bond.", "In our tests on five chlorides and bromides, the gap in r²SCAN with a U was up to 1.5 eV too narrow. We have tested no fluoride, whose gap may be several eV too narrow."], "caution": "Some of these results are doubtful; see the notes after them.", "structure": {"cell": {"a": 7.284, "b": 7.581, "c": 10.496}, "sites": [["Cs", "4e", 0, 0.25, 0.6287], ["Fe", "4c", 0.25, 0.25, 0.25], ["V", "4a", 0, 0, 0], ["F", "4e", 0, 0.25, 0.3281], ["F", "4e", 0, 0.25, 0.9413], ["F", "16j", 0.1875, 0.0427, 0.124]], "relaxed_in": "r²SCAN+U (U = 2.5 eV on Fe and 1 eV on V)", "starting_structure": "a calculated one from the Materials Project"}, "values": {"magnetic_order": "antiferromagnetic", "kind_of_order_is_decided_in_this_method": true, "net_moment_μB_per_formula_unit": 0.0, "site_moments_μB": {"Fe": [3.45, -3.45], "V": [1.53, -1.53]}, "list_of_orders": [{"order": "the ground state's order (spins opposed in all of the Fe–Fe pairs at 3.64 Å, half of the Fe–V pairs at 3.71 Å, all of the V–V pairs at 3.79 Å and all at 6.39 Å)", "energy_meV_per_magnetic_atom": -10.5}, {"order": "spins opposed in all of the Fe–Fe pairs at 3.64 Å, half of the Fe–V pairs at 3.71 Å, all of the V–V pairs at 3.79 Å and none at 6.39 Å", "energy_meV_per_magnetic_atom": -10.4}, {"order": "spins opposed in all of the Fe–Fe pairs at 3.64 Å, half of the Fe–V pairs at 3.71 Å, none of the V–V pairs at 3.79 Å and none at 6.39 Å", "energy_meV_per_magnetic_atom": -8.9}, {"order": "Fe opposed to V (spins opposed in none of the Fe–Fe pairs at 3.64 Å, all of the Fe–V pairs at 3.71 Å, none of the V–V pairs at 3.79 Å and none at 6.39 Å)", "energy_meV_per_magnetic_atom": -5.9}, {"order": "parallel spins", "energy_meV_per_magnetic_atom": 0}]}, "ground_state": {"method": "r²SCAN+U", "program": "dft", "energy_above_hull_meV_per_atom": 0}, "notes_on_the_results": {"notes": ["By their coarse meshes of k-points, the list's energies can be several meV off.", "Spins are opposed in all of the Fe–Fe pairs at 3.64 Å and in half of the Fe–V pairs at 3.71 Å. The spins form alternating (110) layers, 2.6 Å apart. The pairs that F bridges at over 140° are V–F–V at 3.79 Å (144°), all opposed.", "This is the lowest state found from 12 collinear starts. The list's distances and energies, per Fe or V atom, are from rougher runs with fewer k-points, on the structure relaxed from parallel spins. With the full k-points, and relaxed only where that promised a gain, this state lies 10.5 meV per Fe or V atom below parallel spins. Relaxing this order promised next to no gain, so its structure is the one to which the parallel start relaxed. The list leaves out further states, from −8.9 up.", "The electrons with a U may settle in several states, and this is the lowest that a search found in this cell."]}}